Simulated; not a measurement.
{"formula": "C34H38N4O2", "space_group": "P-1", "property": "spin–orbit splittings at the band edges", "method": {"name": "r²SCAN with spin–orbit coupling", "program": "dft", "known_error": "In our tests on 11 semiconductors with no atom heavier than tellurium, r²SCAN's split-off energies were typically 5% under the measured ones (in Carrier and Wei, arXiv:cond-mat/0403409), while its gaps are usually too narrow, and its spin splittings have had only one test against measurement (Sakano et al., arXiv:1205.3005)."}, "notes": ["The bands, and so the gap, were made self-consistent with spin–orbit coupling, with no atom moved.", "The crystal has an inversion, which with time reversal keeps every level twofold, so no band's spins are split.", "Coordinates of k are in the reciprocal axes of the conventional cell."], "caution": "The crystal's structure or ground state is in some doubt; see the notes after the results.", "values": {"r²SCAN_gap_without_the_coupling_eV": 1.26, "r²SCAN_gap_with_the_coupling_eV": 1.26, "valence_top_at": "near k = (0.19, −0.13, 0.17)", "conduction_bottom_at": "zone-boundary point k = (0.5, −0.5, 0.5)", "valence_spin_splitting_meV": 0, "valence_spin_splitting_coefficient_α_eV_Å": 0, "conduction_spin_splitting_meV": 0, "conduction_spin_splitting_coefficient_α_eV_Å": 0}, "structure": {"cell": {"a": 4.76, "b": 9.306, "c": 15.449, "alpha": 98.88, "beta": 92.38, "gamma": 98.53}, "sites": [["C", "2i", 0.0195, 0.3508, 0.4927], ["C", "2i", 0.0408, 0.5238, 0.2018], ["C", "2i", -0.0074, 0.8159, 0.2536], ["C", "2i", 0.1757, 0.263, 0.8211], ["C", "2i", 0.1401, 0.4112, 0.8464], ["C", "2i", 0.179, 0.6019, 0.5596], ["C", "2i", 0.1477, 0.8957, 0.5742], ["C", "2i", 0.2232, 0.9317, 0.871], ["C", "2i", 0.2066, 0.4527, 0.5549], ["C", "2i", 0.205, 0.6012, 0.2767], ["C", "2i", 0.1748, 0.7497, 0.3005], ["C", "2i", 0.4189, 0.051, 0.8359], ["C", "2i", 0.3165, 0.2776, 1.0254], ["C", "2i", 0.3684, 0.3737, 0.2987], ["C", "2i", 0.4073, 0.3989, 0.6085], ["C", "2i", 0.3978, 0.5288, 0.3255], ["C", "2i", 0.5082, 0.2764, 0.9488], ["H", "2i", -0.001, 0.0694, 0.1497], ["H", "2i", 0.0565, 0.4088, 0.1804], ["H", "2i", -0.0137, 0.9318, 0.2737], ["H", "2i", 0.1212, 0.871, 0.6406], ["H", "2i", 0.0946, 0.0043, 0.5701], ["H", "2i", 0.1393, 0.3369, 1.0154], ["H", "2i", 0.2783, 0.824, 0.8455], ["H", "2i", 0.2287, 0.1657, 0.0331], ["H", "2i", 0.407, 1.03, 0.7643], ["H", "2i", 0.2569, 0.4766, 0.9042], ["H", "2i", 0.2453, 0.9478, 0.9427], ["H", "2i", 0.3189, 0.6822, 0.6056], ["H", "2i", 0.2954, 0.8164, 0.3576], ["H", "2i", 0.3121, 0.7794, 0.0384], ["H", "2i", 0.3985, 0.2807, 0.5948], ["H", "2i", 0.369, 0.892, 0.5581], ["H", "2i", 0.3993, 0.6114, 0.0586], ["H", "2i", 0.4344, 0.3303, 0.0871], ["H", "2i", 0.3599, 0.9523, 0.144], ["O", "2i", 0.0441, 0.2058, 0.4875], ["N", "2i", 0.3658, 0.2, 0.8658], ["N", "2i", 0.3361, 0.2474, 0.2748]], "relaxed_in": "r²SCAN+rVV10", "starting_structure": "a measured one from the Crystallography Open Database"}, "ground_state": {"method": "r²SCAN+rVV10", "program": "dft", "energy_above_hull_meV_per_atom": 186, "magnetic_order": "none"}, "notes_on_the_results": {"notes": ["Without the coupling, neither edge is a threefold level that lies clear of the other bands, so no split-off energy is given.", "The remaining notes are on the crystal's structure and ground state.", "The crystal's relaxation moved far from the starting structure.", "Its volume ends 7% smaller and its cell's c ends 8% shorter than in the measured structure from which it began. The calculation leaves out thermal and zero-point expansion.", "In our tests on crystals of molecules, so narrow a gap in r²SCAN+rVV10 was typically 25 to 40% narrower than HSE06's, which may itself be too narrow."]}, "run_times": {"this_property": ["r²SCAN single point, 2 runs (78 atoms): 15 s (16 k-points) and 26 s (64 k-points) on 16 vCPUs (Intel Xeon).", "r²SCAN single point with band energies, 3 runs (78 atoms, 16 k-points): from 23 s (bands at 15 k-points) to 53 s (bands at 74 k-points) on 16 vCPUs (Intel Xeon), summing to 1.9 min.", "r²SCAN+SOC single point with band energies (78 atoms, 16 k-points, with a search for the band edges over many further k-points): 85 s on 16 vCPUs (Intel Xeon).", "Together these used 64 vCPU-minutes."]}}